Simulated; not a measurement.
{"formula": "RbGdMnS3", "space_group": "Cmcm", "property": "magnetic ordering temperature, exchange couplings and magnons", "method": {"name": "r²SCAN linear response, with a classical Monte Carlo", "program": "The DFT code and UppASD 6.0.2", "known_error": "On insulators it came within a fifth of the measured ordering temperature for 10 of 16 in our first test, but within a quarter for only 3 of 11 in a second, where it gave 0.5 to 5 times the measured one."}, "notes": ["These values belong to the calculated collinear order, which may well not be the real one, and another order would have others.", "The spins are turned slightly, with all the electrons free to relax, and the energy is mapped on E = −Σ J e·e over pairs of unit vectors, so a positive J favours parallel spins.", "The response is on a k-mesh of 45 points, with 252 empty bands and a smearing of 0.05 eV.", "The model leaves out anisotropy, which can hold a collinear order against a small gain.", "The Curie–Weiss temperature is much rougher than an ordering temperature, and can have the wrong sign where couplings compete.", "A coupling's neighbours are the number of such pairs that an atom of its first site has, on average.", "For Cr, Mn, Fe and Ni, r²SCAN's couplings are about 1.1 to 1.7 times too strong (judging by Alaei et al., arXiv:2504.15764). Classical spins order too low, which partly hides that in the temperature.", "The remaining notes are on the crystal's structure and ground state.", "Without a U, the gap in r²SCAN+rVV10 of a compound with moments on an open d shell can be several times too narrow.", "r²SCAN+rVV10 can choose the wrong magnetic order, or give one to a crystal that really has none."], "caution": "Some of these results are doubtful; see the notes after them.", "values": {"neel_temperature_K": null, "mean_field_temperature_K": null, "curie_weiss_temperature_K": -203, "model_keeps_the_order": false, "magnon_bandwidth_meV": null, "mean_spins_with_what_they_induce_μB": {"Gd": 6.98, "Mn": 4.85}, "chief_couplings": [{"pair": "Gd–Mn", "distance_Å": 3.41, "neighbours": 4, "spins": "half opposed", "J_meV": -6.1}, {"pair": "Gd–Gd", "distance_Å": 4.05, "neighbours": 2, "spins": "opposed", "J_meV": -0.7}, {"pair": "Mn–Mn", "distance_Å": 4.05, "neighbours": 2, "spins": "opposed", "J_meV": -26.4}, {"pair": "Mn–Mn", "distance_Å": 5.48, "neighbours": 2, "spins": "parallel", "J_meV": -5.7}, {"pair": "Mn–Mn", "distance_Å": 6.81, "neighbours": 4, "spins": "opposed", "J_meV": -5.5}, {"pair": "Mn–Mn", "distance_Å": 8.36, "neighbours": 4, "spins": "half opposed", "J_meV": -0.22}]}, "structure": {"cell": {"a": 4.051, "b": 14.451, "c": 10.717}, "sites": [["Rb", "4c", 0, 0.2607, 0.25], ["Gd", "4a", 0, 0, 0], ["Mn", "4c", 0, 0.5392, 0.25], ["S", "4c", 0, 0.9458, 0.25], ["S", "8f", 0, 0.3774, 0.5621]], "relaxed_in": "r²SCAN+rVV10", "starting_structure": "a calculated one from the Open Quantum Materials Database"}, "ground_state": {"method": "r²SCAN+rVV10", "program": "dft", "energy_above_hull_meV_per_atom": 12, "magnetic_order": "antiferromagnetic"}, "notes_on_the_results": {"notes": ["In this calculation it is an insulator.", "All of one atom's couplings add up to: Gd +3.04, Mn +64.7 meV. In such a sum each counts as positive where it favours this order. The model fades them out between 7 and 14 Å, and each sum is of the faded ones, though the chief couplings are given whole. In the model, parallel spins lie 51 meV per spin above this order, with the structure held.", "Cooled in UppASD, the model ends in a spiral or canted state, 0.53 meV per spin below this order. That gain is 3.1% of the cooled state's energy. In that state the Gd–Mn pairs at 3.41 Å that are parallel in this order have a mean cosine of −0.16, and the Gd–Mn pairs at 3.41 Å that are opposed in this order have a mean cosine of −0.17.", "In a classical Monte Carlo (UppASD) the cooled state orders at 74 K, against 247 K in mean field. Since that state isn't the collinear order that was calculated, neither of its temperatures is given as a value. Couplings from small turns may not hold so far from the calculated order, so they suggest only that turning some spins would lower it. In one direction its order has next to no stiffness, since its layers or chains are hardly coupled or since couplings cancel, and a lone layer or chain of such spins never quite orders. So the Monte Carlo's figure is only an estimate: the temperature at which the order spreads across the finite sample that was simulated, or across one of its layers. Whether and where the real crystal orders would depend on its anisotropy and on quantum fluctuations, which are left out.", "With the same couplings, quantum spins that all had one S would have mean-field and Curie–Weiss temperatures (S + 1)/S times as large as these classical ones. But the model's moments differ in size, and if the real spins do too, no such factor holds."]}, "run_times": {"this_property": ["r²SCAN single point (24 atoms, 24 k-points, spin-polarised, light settings): 19 s on 16 vCPUs (Intel Xeon).", "r²SCAN single point with exchange couplings (24 atoms, 45 k-points, spin-polarised): 16 min on 32 vCPUs (Intel Xeon).", "UppASD, classical Heisenberg Monte Carlo temperature scan with the model's ground state (8 spins and 560 couplings per cell, supercells of some thousands of spins): 75 s on 16 vCPUs (AMD EPYC).", "Together these used 9.1 vCPU-hours."]}}